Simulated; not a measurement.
{"formula": "Ni2AlSi3", "space_group": "C222_1", "property": "optical response and colour of a metal", "method": {"name": "r²SCAN", "program": "dft", "known_error": "In our tests on 21 metals, its reflectance near 633 nm missed the measured one by 4 percentage points in the median, but by 19 to 28 in copper, TiN and AuAl₂, and in an earlier test by 38 in VN."}, "notes": ["The spectrum is that of independent particles, without local fields or spin–orbit coupling. The free electrons' damping isn't calculated, but taken as 0.1 eV. The transitions between bands are smeared by 0.1 eV, and their lifetimes, which would smooth peaks and dips, are left out.", "A reflectance is a flat surface's at normal incidence, and the colour is that of its mirror reflection in daylight. They and ε are means over polarisations. The film is free-standing and has that mean ε, and the sunlight is AM1.5G. The sphere is far smaller than the wavelength, and a value for a range is a mean over photon energy. The dip is the lowest clear local minimum from 390 to 750 nm, and its place is only rough.", "The lowest plasmon is taken as the first energy at which ε₁ rises through zero with an ε₂ under 2, or under 5 if that zero is sharp. The strongest peak of energy loss can lie far higher. Over 8 eV ε₁ often grazes zero, so the plasmon can be many eV wide, and another zero could have counted. Its energy hasn't been tested against measurement."], "structure": {"cell": {"a": 5.465, "b": 10.385, "c": 5.462}, "sites": [["Ni", "4b", 0, 0.1344, 0.25], ["Ni", "4b", 0, 0.3659, 0.25], ["Al", "4a", 0.247, 0, 0], ["Si", "4a", 0.7449, 0, 0], ["Si", "8c", 0.1544, 0.2508, 0.9053]], "relaxed_in": "r²SCAN", "starting_structure": "a calculated one, made by putting other elements into a structure from the Materials Project or the Crystallography Open Database and relaxing it with the learned potential PET-OMat"}, "values": {"unscreened_plasma_energy_of_free_electrons_eV": 4.73, "least_unscreened_plasma_energy_over_polarisations_eV": 3.35, "polarisation_of_plasmon_and_onset": "along c", "lowest_plasmon_eV": 19.79, "interband_onset_eV": null, "reflectance_percent": {"450 nm": 49, "550 nm": 48, "633 nm": 44, "650 nm": 44}, "permittivity_at_633_nm": {"ε1": 10, "ε2": 15}, "dip_in_reflectance": {"wavelength_nm": 660, "reflectance_percent": 44}, "interband_ε2": {"0.5 eV": 20, "0.75 eV": 27, "1 eV": 25, "1.25 eV": 17, "1.5 eV": 16, "2 eV": 16, "3 eV": 21, "5 eV": 14}, "colour_CIELAB": {"L*": 74, "a*": -2, "b*": -2, "C*": 3}, "sunlight_absorbed_by_an_opaque_piece_percent": 48, "daylight_through_a_10_nm_film_percent": 24, "width_of_hyperbolic_range_eV": 0.0, "absorption_of_a_small_sphere_in_water_um2_per_um3": {"400 to 700 nm": 9.5, "700 to 1350 nm": 6.1}, "mean_interband_ε2_from_800_to_2500_nm": 22}, "ground_state": {"method": "r²SCAN", "program": "dft", "energy_above_hull_meV_per_atom": 59, "magnetic_order": "none"}, "notes_on_the_results": {"notes": ["The free electrons' plasma energy is 4.73 eV (5.2 along a, 3.4 along b and 5.4 along c). The plasmon is given for light polarised along c, where the crystal conducts best. That polarisation's ε₁ first rises through zero at 1.44 eV, but with an ε₂ of 18 that is too damped to count as a plasmon. The lowest zero that is sharp, or has little loss, is the plasmon at 19.79 eV.", "Up to 8 eV, the mean ε₂ of the transitions between bands has local peaks of 27 at 0.8 eV and 22 at 3.2 eV. For light polarised along c, the ε₂ of the transitions between bands is already over 1 at 0.3 eV, the lowest energy that is looked at, so no onset is given. A clear window, in which it stays under 1 just above the plasmon, is looked for only where the plasmon lies under 5 eV.", "At 633 nm, depending on the polarisation, it reflects 43% along a, 47% along b and 42% along c, a contrast of 4 points by the unrounded values.", "The absorption of a small sphere of it in water has no strong, clear peak between 0.5 and 5 eV, but rises to 40 μm² per μm³ by 5 eV. The sphere's plasmon needs ε₁ near −3.5 and a small ε₂.", "From 3.50 eV to 4.63 eV, ε₁ is negative for one polarisation and positive for another, and that is the widest of several such stretches. But to count as hyperbolic it has to be larger in size than ε₂ in both, and no such range is 0.05 eV wide. Within that stretch it comes nearest at 4.50 eV, where ε is −2.2 + 15i along a, 3.1 + 18i along b and −2.5 + 16i along c.", "The remaining notes are on the crystal's structure and ground state.", "The crystal lies 59 meV per atom above another structure of this formula, one from our own calculations in space group P-4m2."]}, "run_times": {"this_property": ["r²SCAN single point with independent-particle optics (12 atoms, 448 k-points, 224-point k-mesh for the optics, 122 bands, k·p interpolation between the k-points): 2.1 min on 4 vCPUs (AMD EPYC)."]}}